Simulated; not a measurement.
{"formula": "SrTcO3", "space_group": "Pm-3m", "property": "effective masses", "method": {"name": "r²SCAN without spin–orbit coupling or phonons, as the bare bands' conductivity masses, averaged over each edge's carriers at 300 K", "program": "The DFT code and BoltzTraP2 26.3.1", "known_error": "We have no test on magnets, whose masses depend strongly on the functional."}, "notes": ["The distance to the next band is the least at one k-point, among the states within 0.1 eV of the edge.", "The moments are held in their order, which a real crystal may have lost at 300 K. Another order, even of nearly the same energy, can halve or double a heavy mass.", "The remaining notes are on the crystal's structure and ground state.", "A real form can lie above another if it is made at high pressure or temperature. DFT can also misrank two forms, as r²SCAN puts rutile above anatase, and hcp Co above bcc.", "r²SCAN can choose the wrong magnetic order, or give one to a crystal that really has none."], "caution": "Some of these results are doubtful; see the notes after them.", "values": {"electron_mass_mₑ": 1.4, "electron_density_of_states_mass_mₑ": 4.7, "effective_density_of_conduction_states_at_300_K_per_cm3": 2.6e+20, "distance_to_the_next_conduction_band_of_its_spin_eV": 0.0, "hole_mass_mₑ": 1.7, "hole_density_of_states_mass_mₑ": 10, "effective_density_of_valence_states_at_300_K_per_cm3": 8.4e+20, "distance_to_the_next_valence_band_of_its_spin_eV": 0.0}, "structure": {"cell": {"a": 3.962}, "sites": [["Sr", "1a", 0, 0, 0], ["Tc", "1b", 0.5, 0.5, 0.5], ["O", "3c", 0, 0.5, 0.5]], "relaxed_in": "r²SCAN", "starting_structure": "a calculated one from the Materials Project"}, "ground_state": {"method": "r²SCAN", "program": "dft", "energy_above_hull_meV_per_atom": 10, "magnetic_order": "antiferromagnetic"}, "notes_on_the_results": {"notes": ["Two bands of one spin meet at the valence top.", "The gap of these bands, 1.51 eV, is well under HSE06's, 2.87, so their edges may be other states than the real ones, or have other shapes.", "The magnetic cell is twice as large as the crystal's primitive cell. That folds the bands, so the next band can be the same one, brought from another wavevector.", "The remaining notes are on the crystal's structure and ground state.", "The crystal lies 10 meV per atom above another structure of this formula, one from the Materials Project in space group Pnma.", "Without a U, the gap in r²SCAN of a compound with moments on an open d shell can be several times too narrow."]}, "run_times": {"this_property": ["r²SCAN single point with band energies (10 atoms, 7×7×7 k-mesh, bands at 22 k-points, spin-polarised): 9 s on 4 vCPUs (AMD EPYC).", "r²SCAN single point with band energies, 5 runs (10 atoms, 7×7×7 k-mesh, spin-polarised): from 10 s (bands at 137 k-points) to 21 s (bands at 320 k-points) on 16 vCPUs (AMD EPYC), summing to 67 s.", "BoltzTraP2, band interpolation and Boltzmann transport (10 atoms, 10 bands, 610 irreducible k-points): 23 s on 4 vCPUs (Intel Xeon).", "Together these used 20 vCPU-minutes."]}}